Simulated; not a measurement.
{"formula": "La3Y2TaN6", "space_group": "C2/m", "property": "relaxed structure and formation energy", "method": {"name": "r²SCAN", "program": "dft", "known_error": "On compounds other than oxides and halides in our tests, it missed measured formation enthalpies by 0.06 eV per atom and volumes by 1.6% on average. Its competing phases and elements may have used any of our builds. Put on one zero, their energies agreed within 0.13 meV per atom in nine of ten, but about one magnetic run in fifty ended in another state."}, "notes": ["A learned potential took the relaxation's first steps, and DFT finished it. No distortion of lower symmetry was looked for, except any that an order of spins or orbitals brings, so the crystal may be unstable against one.", "The values with spin–orbit coupling rest on a further run, with no atom moved. All the others leave it out.", "The hull is built from a list of measured and predicted phases of these elements, in the same method. Most of those were relaxed by a learned potential and then loosely by DFT, which in a few left the potential's cell as it was.", "In our tests the cohesive energies of 22 transition metals missed by 0.4 eV per atom on average, and a compound carries its elements' errors in proportion.", "The states at the Fermi level are averaged over about 0.1 eV.", "A label such as La1 counts that element's sites, in the structure's order.", "Our list of phases has no other structure of this formula, so none was compared."], "structure": {"cell": {"a": 6.005, "b": 10.398, "c": 6.184, "beta": 108.72}, "sites": [["La", "2a", 0, 0, 0], ["La", "4g", 0, 0.3326, 0], ["Y", "4h", 0, 0.1668, 0.5], ["Ta", "2d", 0, 0.5, 0.5], ["N", "4i", 0.2689, 0, 0.7171], ["N", "8j", 0.2213, 0.3491, 0.7102]], "relaxed_in": "r²SCAN", "before_relaxation": {"source": "a calculated one from the Alexandria database", "space_group": "C2/m", "cell": {"a": 6.039, "b": 10.449, "c": 6.185, "beta": 108.89}, "sites": [["La", "2a", 0, 0, 0], ["La", "4g", 0, 0.3329, 0], ["Y", "4h", 0, 0.1667, 0.5], ["Ta", "2d", 0, 0.5, 0.5], ["N", "4i", 0.2688, 0, 0.7189], ["N", "8j", 0.2225, 0.3487, 0.7126]]}}, "values": {"formation_energy_eV_per_atom": -1.62, "energy_above_hull_meV_per_atom": 48, "cohesive_energy_eV_per_atom": 6.35, "band_gap_eV": 0.0, "states_at_fermi_level_per_eV_per_atom": 0.23, "unenhanced_sommerfeld_coefficient_mJ_per_K2_per_mol_of_atoms": 0.54, "density_g_per_cm3": 7.81, "volume_Å3_per_atom": 15.24, "magnetic_order": "none", "formation_energy_with_spin_orbit_eV_per_atom": -1.619, "band_gap_with_spin_orbit_eV": 0.0, "states_at_fermi_level_with_spin_orbit_per_eV_per_atom": 0.23, "dimensions_of_bonding": 3, "is_polar": false, "nearest_neighbours_Å": {"Ta–N": 2.19, "Y–N": 2.43, "La–N": 2.54}, "neighbours": {"La1": "6 N (4 at 2.56 and 2 at 2.74 Å), 6 La (2 at 3.46 and 4 at 3.47 Å), 4 Y at 3.54 Å and 2 Ta at 3.55 Å [LaN₆ octahedron, angles 76 to 104°]", "La2": "6 N (2 at 2.54, 2 at 2.56 and 2 at 2.77 Å), 6 La (3 at 3.46, 2 at 3.47 and 1 at 3.48 Å), 4 Y (2 at 3.54 and 2 at 3.55 Å) and 2 Ta at 3.55 Å [LaN₆ octahedron, angles 76 to 99°]", "Y": "6 N (2 at 2.43, 2 at 2.44 and 2 at 2.45 Å), 3 Ta at 3.47 Å, 3 Y at 3.47 Å and 6 La (4 at 3.54 and 2 at 3.55 Å) [YN₆ octahedron, angles 78 to 97°]", "Ta": "6 N (4 at 2.19 and 2 at 2.22 Å), 6 Y at 3.47 Å and 6 La at 3.55 Å [TaN₆ octahedron]", "N1": "1 Ta at 2.22 Å, 2 Y at 2.45 Å and 3 La (2 at 2.54 and 1 at 2.74 Å)", "N2": "1 Ta at 2.19 Å, 2 Y at 2.43 and 2.44 Å and 3 La (2 at 2.56 and 1 at 2.77 Å)"}, "lowest_mixture_of_other_formulas": [{"formula": "La3Ta2N6", "space_group": "I4/mmm", "share_of_atoms": 0.367, "formation_energy_eV_per_atom": -1.643, "structure_is_from": "the Materials Project"}, {"formula": "YN", "space_group": "Fm-3m", "share_of_atoms": 0.333, "formation_energy_eV_per_atom": -1.959, "structure_is_from": "the Materials Project"}, {"formula": "La6N5", "space_group": "C2/m", "share_of_atoms": 0.275, "formation_energy_eV_per_atom": -1.408, "structure_is_from": "Alexandria"}, {"formula": "Ta2N", "space_group": "P-31m", "share_of_atoms": 0.025, "formation_energy_eV_per_atom": -1.035, "structure_is_from": "the Materials Project"}], "energy_above_that_mixture_meV_per_atom": 48}, "notes_on_the_results": {"notes": ["Through its 6 N, each La shares edges with 6 La, 4 Y and 2 Ta, and corners with 4 Y and 2 Ta. Through its 6 N, Y shares edges with 6 La, 3 Y and 3 Ta, and corners with 6 La. Through its 6 N, Ta shares edges with 6 La and 6 Y, and corners with 6 La.", "The formation energy is relative to double hcp La, hcp Y (ferromagnetic in r²SCAN, unlike the real metal; the moments lower that metal by about 40 meV per Y atom), bcc Ta and N₂ molecules.", "No lower state came from starting with parallel spins."]}, "run_times": {"relaxation_and_ground_state": ["The learned potential PET-MAD, first guess at the structure, which DFT may not use (12 atoms): 11 s on 4 vCPUs (AMD EPYC).", "r²SCAN single point, 2 runs (12 atoms): 14 s (192 k-points, light settings) and 18 s (60 k-points, spin-polarised) on 4 vCPUs (AMD EPYC).", "r²SCAN single point, 3 runs (12 atoms): from 10 s (192 k-points, spin-polarised, light settings) to 14 s (8×8×8 k-mesh) on 16 vCPUs (AMD EPYC), summing to 34 s.", "r²SCAN relaxation (12 atoms, 6×6×6 k-mesh, 5 steps): 13 s on 16 vCPUs (AMD EPYC).", "r²SCAN single point with band energies (12 atoms, 256 k-points, bands at 366 k-points): 19 s on 16 vCPUs (AMD EPYC).", "r²SCAN single point with density of states (12 atoms, 5×5×5 k-mesh, 10×10×10 k-mesh for the density of states): 13 s on 16 vCPUs (AMD EPYC).", "r²SCAN+SOC single point with density of states (12 atoms, 5×5×5 k-mesh, 10×10×10 k-mesh for the density of states): 42 s on 16 vCPUs (AMD EPYC).", "Together these used 35 vCPU-minutes."]}}